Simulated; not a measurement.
{"formula": "CaPdN", "space_group": "P4_2/mmc", "property": "electric field gradients and quadrupole couplings", "method": {"name": "r²SCAN", "program": "dft", "known_error": "In our tests on 74 crystals, 83 quadrupole couplings of various elements lay typically 10% from the measured ones, and within 25% four times in five, though small ones can be far off."}, "notes": ["The gradients are for atoms at rest. Vzz is the tensor's principal value of largest size. A coupling is the size of eQVzz/h, for the isotope's tabulated quadrupole moment Q (Stone, IAEA, INDC(NDS)-0833, 2021)."], "caution": "Some of these results are doubtful; see the notes after them.", "structure": {"cell": {"a": 3.814, "c": 6.862}, "sites": [["Ca", "2e", 0, 0, 0.25], ["Pd", "2b", 0.5, 0.5, 0], ["N", "2c", 0, 0.5, 0]], "relaxed_in": "r²SCAN", "starting_structure": "a calculated one from the Alexandria database"}, "values": {"sites": {"Ca": {"Vzz_1e21_V_per_m2": -0.61, "asymmetry": 0.0, "isotope": "43Ca", "quadrupole_coupling_size_MHz": 0.603, "highest_NQR_line_MHz": 0.129}, "Pd": {"Vzz_1e21_V_per_m2": null}, "N": {"Vzz_1e21_V_per_m2": -1.42, "asymmetry": 0.17, "Vzz_axis": "at right angles to c (towards a neighbouring Pd)", "isotope": "14N", "quadrupole_coupling_size_MHz": 0.704, "highest_NQR_line_MHz": 0.558}}}, "ground_state": {"method": "r²SCAN", "program": "dft", "energy_above_hull_meV_per_atom": 54, "magnetic_order": "none"}, "notes_on_the_results": {"notes": ["In 10²¹ V/m², Vzz comes out as −18.9 (asymmetry 0.20) at Pd. That isn't given as a value, since it's what is left of large parts that cancel, on which our codes have disagreed.", "At N, a coarser mesh of k-points changes the gradient by 5%.", "By Löwdin's projections, N's p orbital along the axis of Vzz holds 1.44 electrons, and the two across it 1.40 each on average. These counts move charge from anions to cations, so they compare only between sites with like neighbours, and to about 0.03 electron. In our tests an imbalance of under 0.2 electron followed the gradient poorly.", "At Ca, a coarser mesh of k-points may change the gradient by up to a quarter, or by 0.04 × 10²¹ V/m² where it is small."]}, "run_times": {"this_property": ["r²SCAN single point with electric field gradients (6 atoms, 3,872 k-points): 9 s on 16 vCPUs (AMD EPYC).", "r²SCAN single point with electric field gradients (6 atoms, 1,960 k-points): 13 s on 4 vCPUs (AMD EPYC).", "r²SCAN single point (6 atoms, 810 k-points): 10 s on 4 vCPUs (AMD EPYC).", "Together these used 3.9 vCPU-minutes."]}}